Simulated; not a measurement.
{"formula": "CdCo2F6", "space_group": "P-31m", "property": "relaxed structure and formation energy", "method": {"name": "r²SCAN+U (U = 2.3 eV on Co)", "program": "dft", "known_error": "On oxides and halides with a U in our tests, it missed measured formation enthalpies by 0.03 eV per atom and volumes by 1% on average. Its competing phases and elements may have used any of our builds. Put on one zero, their energies agreed within 0.13 meV per atom in nine of ten, but about one magnetic run in fifty ended in another state."}, "notes": ["A learned potential took the relaxation's first steps, and DFT finished it. No distortion of lower symmetry was looked for, except any that an order of spins or orbitals brings, so the crystal may be unstable against one.", "The hull is built from a list of measured and predicted phases of these elements, in the same method. Most of those were relaxed by a learned potential and then loosely by DFT, which in a few left the potential's cell as it was.", "The energies of the metals with a U, and of O₂, F₂ and Cl₂, each have a shift that is fitted to measured formation enthalpies.", "In our tests on fluorides of Cr and Co, the method favoured the metal's higher valence by about 0.2 eV per metal atom, which bears on the energy above the hull.", "The formation energy is relative to hcp Cd, Co's fitted energy and F₂'s fitted energy.", "Our list of phases has no other structure of this formula, so none was compared.", "Its gap is called direct or indirect in the zone of the magnetic cell, which is twice as large as the crystal's primitive cell and folds its bands.", "In our tests on five chlorides and bromides, the gap in r²SCAN with a U was up to 1.5 eV too narrow. We have tested no fluoride, whose gap may be several eV too narrow.", "r²SCAN+U can choose the wrong magnetic order, or give one to a crystal that really has none."], "caution": "Some of these results are doubtful; see the notes after them.", "values": {"formation_energy_eV_per_atom": -2.387, "energy_above_hull_meV_per_atom": 25, "band_gap_eV": 3.08, "gap_is_direct": true, "least_direct_gap_eV": 3.08, "density_g_per_cm3": 4.97, "volume_Å3_per_atom": 12.78, "magnetic_order": "antiferromagnetic", "kind_of_order_is_decided_in_this_method": false, "net_moment_μB_per_formula_unit": 0.0, "dimensions_of_bonding": 3, "is_polar": false, "nearest_neighbours_Å": {"Co–F": 2.04, "Cd–F": 2.24}, "neighbours": {"Cd": "6 F at 2.24 Å [CdF₆ octahedron]", "Co": "6 F at 2.04 Å [CoF₆ octahedron, angles 82 to 95°]", "F": "2 Co at 2.04 Å and 1 Cd at 2.24 Å"}, "shortest_distances_of_other_pairs_Å": {"Co–Co": 3.08, "Cd–Co": 3.86}, "lowest_mixture_of_other_formulas": [{"formula": "CoF2", "space_group": "P4_2/mnm", "share_of_atoms": 0.667, "formation_energy_eV_per_atom": -2.363, "structure_is_from": "the Materials Project"}, {"formula": "CdF2", "space_group": "Fm-3m", "share_of_atoms": 0.333, "formation_energy_eV_per_atom": -2.509, "structure_is_from": "the Materials Project"}], "energy_above_that_mixture_meV_per_atom": 25}, "structure": {"cell": {"a": 5.327, "c": 4.681}, "sites": [["Cd", "1a", 0, 0, 0], ["Co", "2d", "1/3", "2/3", 0.5], ["F", "6k", 0.3471, 0, 0.2719]], "relaxed_in": "r²SCAN+U (U = 2.3 eV on Co)", "before_relaxation": {"source": "a calculated one from the Alexandria database", "space_group": "P-31m", "cell": {"a": 5.371, "c": 4.801}, "sites": [["Cd", "1a", 0, 0, 0], ["Co", "2d", "1/3", "2/3", 0.5], ["F", "6k", 0.3486, 0, 0.2736]]}}, "notes_on_the_results": {"notes": ["Through its 6 F, Cd shares corners with 12 Co. Through its 6 F, Co shares edges with 3 Co, and corners with 6 Cd.", "The magnetic order is undecided, since the lowest states are too close to rank with confidence.", "The gap depends on the order: in r²SCAN+U and on the same k-points, another state, with a net moment of 6.0 μB per formula unit, has a gap that is 0.12 eV narrower.", "Occupations of the d shells' natural orbitals, out of 1 for each spin, with U = 2.3 eV on Co: Co, majority 1.00 × 5 and minority 1.00 × 2, 0.09 × 2, 0.03.", "The electrons with a U may settle in several states, and this is the lowest that a search found in this cell."]}, "run_times": {"relaxation_and_ground_state": ["The learned potential PET-OMat, first guess at the structure, which DFT may not use (9 atoms): 8 s on 4 vCPUs (Intel Xeon).", "r²SCAN+U single point, 16 runs: from 6 s (9 atoms, 96 k-points, light settings) to 45 s (9 atoms, 392 k-points, spin-polarised) on 4 vCPUs (Intel Xeon), summing to 5.1 min.", "r²SCAN+U single point, 2 runs (spin-polarised): 9 s (18 atoms, 196 k-points) and 25 s (36 atoms, 24 k-points, light settings) on 16 vCPUs (Intel Xeon).", "r²SCAN+U search for the lowest filling of the orbitals, 2 runs (spin-polarised, light settings): 10 s (18 atoms, 12 k-points) and 21 s (9 atoms, 3×3×3 k-mesh) on 4 vCPUs (Intel Xeon).", "r²SCAN+U relaxation (9 atoms, 96 k-points, spin-polarised, 6 steps): 20 s on 4 vCPUs (Intel Xeon).", "r²SCAN+U single point with band energies, 2 runs (18 atoms, 196 k-points, spin-polarised): 16 s (bands at 3 k-points) and 20 s (bands at 51 k-points) on 16 vCPUs (Intel Xeon).", "Together these used 43 vCPU-minutes."]}}